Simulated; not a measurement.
{"formula": "Sr3Ni2O5", "space_group": "Immm", "property": "spin–orbit splittings at the band edges", "method": {"name": "r²SCAN with spin–orbit coupling", "program": "dft", "known_error": "In our tests on 11 semiconductors with no atom heavier than tellurium, r²SCAN's split-off energies were typically 5% under the measured ones (in Carrier and Wei, arXiv:cond-mat/0403409), while its gaps are usually too narrow, and its spin splittings have had only one test against measurement (Sakano et al., arXiv:1205.3005)."}, "notes": ["The bands, and so the gap, were made self-consistent with spin–orbit coupling, with no atom moved.", "The remaining notes are on the crystal's structure and ground state.", "In a compound of low-spin Fe, Co or Ni without moments, the gap in r²SCAN+U can be too wide as well as too narrow."], "values": {"r²SCAN_gap_without_the_coupling_eV": 0.0, "r²SCAN_gap_with_the_coupling_eV": 0.0}, "structure": {"cell": {"a": 3.545, "b": 3.801, "c": 20.118}, "sites": [["Sr", "2a", 0, 0, 0], ["Sr", "4i", 0, 0, 0.1849], ["Ni", "4i", 0, 0, 0.4043], ["O", "2c", 0.5, 0.5, 0], ["O", "4i", 0, 0, 0.3104], ["O", "4j", 0.5, 0, 0.0951]], "relaxed_in": "r²SCAN+U (U = 2.4 eV on Ni)", "starting_structure": "a calculated one from the Open Quantum Materials Database"}, "ground_state": {"method": "r²SCAN+U", "program": "dft", "energy_above_hull_meV_per_atom": 96, "magnetic_order": "none"}, "notes_on_the_results": {"notes": ["With the coupling any gap is under 0.05 eV in this functional, so there are no band edges to tell of.", "HSE06 with the coupling keeps a gap, of 2.34 eV."]}, "run_times": {"this_property": ["r²SCAN single point, 2 runs (10 atoms): 11 s (80 k-points) and 32 s (675 k-points) on 4 vCPUs (Intel Xeon).", "r²SCAN single point with band energies, 2 runs (10 atoms, 400 k-points): 15 s (bands at 10 k-points) and 30 s (bands at 282 k-points) on 4 vCPUs (Intel Xeon 6975P-C).", "r²SCAN single point with band energies (10 atoms, 400 k-points, bands at 927 k-points): 18 s on 16 vCPUs (AMD EPYC).", "r²SCAN+SOC single point with band energies (10 atoms, 200 k-points, with a search for the band edges over many further k-points): 20 s on 16 vCPUs (AMD EPYC).", "Together these used 16 vCPU-minutes."]}}